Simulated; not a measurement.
{"formula": "Cs2Mn(SeO4)2·6H2O", "space_group": "P2_1/c", "property": "Bader charges", "method": {"name": "r²SCAN+U (U = 1.7 eV on Mn), with Bader's analysis of the density", "program": "our DFT code", "known_error": "In our tests on over 100 crystals, our DFT code's and VASP's mean charges of an element differed by 0.01 e in the median, and by about 0.3 e at most, in perchlorates, where our DFT code's match a calculation with all the electrons."}, "notes": ["Sites are numbered by element in the order of the structure's list, and are given only where an element's atoms differ by 0.05 e or more.", "A Bader charge is not an oxidation state: in a salt it's usually smaller, and in an alloy it also counts how the atoms share the space.", "Our own script averages the atoms' charges, and gives any maximum of the density on a bond between two like atoms of a non-metal or metalloid to those atoms.", "The remaining notes are on the crystal's structure and ground state.", "In our tests on oxides of divalent Mn or Ni, the gap in r²SCAN with a U was mostly too narrow, by up to 1.8 eV.", "r²SCAN+U can choose the wrong magnetic order, or give one to a crystal that really has none."], "caution": "The crystal's structure or ground state is in some doubt; see the notes after the results.", "values": {"mean_charges_e": {"Cs": 0.91, "Mn": 1.62, "H": 0.64, "Se": 2.95, "O": -1.21}, "charges_of_unlike_sites_e": {"O1": -1.29, "O2": -1.16, "O3": -1.29, "O4": -1.15, "O5": -1.29, "O6": -1.16, "O7": -1.16}, "mean_basin_volumes_Å3": {"Cs": 37.2, "Mn": 10.3, "H": 1.8, "Se": 8.7, "O": 18.7}}, "structure": {"cell": {"a": 6.507, "b": 13.134, "c": 9.559, "beta": 106.25}, "sites": [["Cs", "4e", 0.3516, 0.1478, 0.636], ["Mn", "2a", 0, 0, 0], ["H", "4e", 0.0145, 0.6839, 0.6548], ["H", "4e", 0.0755, 0.5983, 0.7742], ["H", "4e", 0.0961, 0.1297, 0.24], ["H", "4e", 0.3179, 0.0978, 0.2121], ["H", "4e", 0.3202, 0.64, 0.5213], ["H", "4e", 0.3415, 0.5627, 0.4031], ["Se", "4e", 0.2596, 0.643, 0.1001], ["O", "4e", 0.0073, 0.1114, 0.8272], ["O", "4e", 0.0402, 0.6843, 0.1371], ["O", "4e", 0.1659, 0.1121, 0.1648], ["O", "4e", 0.1997, 0.5709, 0.9538], ["O", "4e", 0.2986, 0.5678, 0.4934], ["O", "4e", 0.4051, 0.5747, 0.2377], ["O", "4e", 0.4053, 0.7408, 0.0773]], "relaxed_in": "r²SCAN+U (U = 1.7 eV on Mn)", "starting_structure": "a calculated one from the Materials Project"}, "ground_state": {"method": "r²SCAN+U", "program": "our DFT code", "energy_above_hull_meV_per_atom": 0, "magnetic_order": "ferromagnetic", "kind_of_order_is_decided_in_this_method": false}, "notes_on_the_results": {"notes": ["The remaining notes are on the crystal's structure and ground state.", "The magnetic order is undecided, since the lowest states are too close to rank with confidence."]}, "run_times": {"this_property": ["Our DFT code, r²SCAN+U single point with Bader charges (62 atoms, 48 k-points, spin-polarised): 2.4 min on 16 vCPUs (Intel Xeon)."]}}